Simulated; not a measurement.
{"formula": "SrNb2O3(PO4)2", "space_group": "R-3m", "property": "Bader charges", "method": {"name": "r²SCAN, with Bader's analysis of the density", "program": "our DFT code", "known_error": "In our tests on over 100 crystals, our DFT code's and VASP's mean charges of an element differed by 0.01 e in the median, and by about 0.3 e at most, in perchlorates, where our DFT code's match a calculation with all the electrons."}, "notes": ["Sites are numbered by element in the order of the structure's list, and are given only where an element's atoms differ by 0.05 e or more.", "A Bader charge is not an oxidation state: in a salt it's usually smaller, and in an alloy it also counts how the atoms share the space.", "Our own script averages the atoms' charges, and gives any maximum of the density on a bond between two like atoms of a non-metal or metalloid to those atoms.", "The remaining notes are on the crystal's structure and ground state.", "The gap in r²SCAN is typically 20 to 30% too narrow, by our tests."], "structure": {"cell": {"a": 5.273, "c": 27.755}, "sites": [["Sr", "3a", 0, 0, 0], ["Nb", "6c", 0, 0, 0.127], ["P", "6c", 0, 0, 0.3934], ["O", "6c", 0, 0, 0.3394], ["O", "9d", 0.5, 0, 0.5], ["O", "18h", 0.1591, 0.8409, 0.5868]], "relaxed_in": "r²SCAN", "starting_structure": "a calculated one, made by putting other elements into a structure from the Materials Project or the Crystallography Open Database and relaxing it with the learned potential PET-OMat"}, "values": {"mean_charges_e": {"Sr": 1.73, "Nb": 2.98, "P": 3.89, "O": -1.41}, "charges_of_unlike_sites_e": {"O1": -1.56, "O2": -1.1, "O3": -1.51}, "mean_basin_volumes_Å3": {"Sr": 17.7, "Nb": 8.9, "P": 2.8, "O": 16.0}}, "ground_state": {"method": "r²SCAN", "program": "our DFT code", "energy_above_hull_meV_per_atom": 32, "magnetic_order": "none"}, "notes_on_the_results": {"notes": ["The basins leave out 3% of the cell, where the density is under 0.001 electrons per bohr³."]}, "run_times": {"this_property": ["Our DFT code, r²SCAN single point with Bader charges (16 atoms, 196 k-points): 23 s on 4 vCPUs (AMD EPYC)."]}}